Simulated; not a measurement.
{"formula": "SrAgPuS3", "space_group": "Cmcm", "property": "band gap", "method": {"name": "HSE06, without phonons or spin–orbit coupling", "program": "dft", "known_error": "We have no test on such magnets, and in our tests on four magnetic dioxides of actinides HSE06 missed the measured gap by 0.3 eV on average."}, "notes": ["The least direct gap is taken within one spin.", "Spin–orbit coupling, which is left out, splits a partly filled f shell, and may change this gap markedly.", "Coordinates of k are in the reciprocal axes of the conventional cell.", "The remaining notes are on the crystal's structure and ground state.", "A partly filled 5f shell has several states in r²SCAN, and a calculation can end in one that is up to 0.1 eV per atom above the lowest, with another gap and another ranking of the magnetic orders.", "r²SCAN puts the filled 5f levels of plutonium too high and the empty ones too low, so the real gap may be much wider than r²SCAN's.", "r²SCAN can choose the wrong magnetic order, or give one to a crystal that really has none."], "caution": "The crystal's structure or ground state is in some doubt; see the notes after the results.", "values": {"band_gap_eV": 1.81, "gap_type": "indirect", "valence_top_at": "Γ", "conduction_bottom_at": "zone-boundary point k = (0, 1, 0)", "least_direct_gap_eV": 2.03, "least_direct_gap_at": "zone-boundary point k = (0, 1, 0)", "band_gap_with_spin_orbit_eV": null}, "structure": {"cell": {"a": 4.128, "b": 13.278, "c": 10.469}, "sites": [["Ag", "4c", 0, 0.4759, 0.25], ["Sr", "4c", 0, 0.7509, 0.25], ["Pu", "4a", 0, 0, 0], ["S", "4c", 0, 0.0888, 0.25], ["S", "8f", 0, 0.3609, 0.0607]], "relaxed_in": "r²SCAN", "starting_structure": "a calculated one from the Alexandria database"}, "ground_state": {"method": "r²SCAN", "program": "dft", "energy_above_hull_meV_per_atom": 20, "band_gap_eV": 0.56, "band_gap_with_spin_orbit_eV": 0.51, "magnetic_order": "ferromagnetic", "kind_of_order_is_decided_in_this_method": false}, "notes_on_the_results": {"notes": ["Both edges belong to the majority spin.", "HSE06 with spin–orbit coupling isn't set up here for magnets. The change that the coupling makes in r²SCAN would leave a gap of 1.76 eV, but what it does to this partly filled shell there needn't hold in HSE06.", "The remaining notes are on the crystal's structure and ground state.", "The ground state's moments on plutonium are the spins alone, without the orbital moments that spin–orbit coupling brings. The real moments on plutonium, and their order, may be quite different, or they may vanish.", "The magnetic order is undecided, since the lowest states are too close to rank with confidence.", "The gap depends on the order: in r²SCAN and on the same k-points, another state, with opposed spins and no net moment, has a gap that is 0.11 eV wider.", "The magnetic order is in doubt, since the runs that ranked the orders may have filled the orbitals differently."]}, "run_times": {"this_property": ["HSE06 single point with band energies, 2 runs (12 atoms, 24 k-points, bands at 7 k-points, spin-polarised): 6.0 to 7.6 min each on 16 vCPUs (Intel Xeon).", "PBEsol+U single point, 2 runs (12 atoms, 12 k-points, spin-polarised): 27 to 35 s each on 4 vCPUs (Intel Xeon).", "PBEsol+U search for the lowest filling of the orbitals (12 atoms, 12 k-points, spin-polarised, light settings): 1.9 min on 4 vCPUs (Intel Xeon).", "Together these used 3.8 vCPU-hours."]}}